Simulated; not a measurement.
{"formula": "Mg3Rh3Zn2B", "space_group": "P-62m", "property": "Bader charges", "method": {"name": "r²SCAN, with Bader's analysis of the density", "program": "our DFT code", "known_error": "In our tests on over 100 crystals, our DFT code's and VASP's mean charges of an element differed by 0.01 e in the median, and by about 0.3 e at most, in perchlorates, where our DFT code's match a calculation with all the electrons."}, "notes": ["A Bader charge is not an oxidation state: in a salt it's usually smaller, and in an alloy it also counts how the atoms share the space.", "Our own script averages the atoms' charges, and gives any maximum of the density on a bond between two like atoms of a non-metal or metalloid to those atoms.", "Electrons between the atoms, as in an electride, count as an atom's unless the density has a maximum there."], "values": {"mean_charges_e": {"Mg": 1.6, "Rh": -1.09, "Zn": -0.69, "B": -0.15}, "mean_basin_volumes_Å3": {"Mg": 5.2, "Rh": 20.8, "Zn": 18.4, "B": 8.1}}, "structure": {"cell": {"a": 6.903, "c": 2.982}, "sites": [["Mg", "3f", 0.3776, 0, 0], ["Rh", "3g", 0.7588, 0, 0.5], ["Zn", "2d", "1/3", "2/3", 0.5], ["B", "1a", 0, 0, 0]], "relaxed_in": "r²SCAN", "starting_structure": "a calculated one from the Alexandria database"}, "ground_state": {"method": "r²SCAN", "program": "our DFT code", "energy_above_hull_meV_per_atom": 26, "magnetic_order": "none"}, "run_times": {"this_property": ["Our DFT code, r²SCAN single point with Bader charges (9 atoms, 833 k-points): 35 s on 4 vCPUs (AMD EPYC)."]}}